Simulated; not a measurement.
{"formula": "Ca2MgWO6", "space_group": "P2_1/c", "property": "large polarons", "method": {"name": "r²SCAN, by Fröhlich's model and Feynman's solution of it, from the band masses, the Born charges and the vibrations at Γ", "program": "dft", "known_error": "In our tests on six simple semiconductors and halides, the electrons' coupling lay within 20% of the value that follows from measurements in five (listed by Devreese, arXiv:cond-mat/0004497) and was half of it in CuCl (whose measured phonon we took from memory), and holes, edges of d or f bands and compounds of Pb, Bi or Po weren't tested."}, "notes": ["Spin–orbit coupling is left out. Where an edge is made of the levels of W, other than s levels, it can change that carrier's mass severalfold, and the other values change with the mass.", "Masses are in electron masses, at the polar phonons' energy from each band edge, and α is the Fröhlich coupling. The model leaves out short-range forces, which can trap a carrier whatever its α.", "Here k is in the reciprocal vectors of the cell that is given.", "The remaining notes are on the crystal's structure and ground state.", "In a wide-gap oxide of Ti, V, Nb, Ta, Mo or W, the gap in r²SCAN is typically 0 to 15% below the measured edge of absorption, by our tests."], "structure": {"cell": {"a": 5.402, "b": 5.555, "c": 9.397, "beta": 124.95}, "sites": [["Ca", "4e", 0.2364, 0.0508, 0.7479], ["Mg", "2a", 0, 0, 0], ["W", "2d", 0.5, 0, 0.5], ["O", "4e", 0.1701, 0.1953, 0.4564], ["O", "4e", 0.2591, 0.7162, 0.451], ["O", "4e", 0.3481, 0.0276, 0.2595]], "relaxed_in": "r²SCAN", "starting_structure": "a measured one from the Crystallography Open Database"}, "values": {"electron_frohlich_coupling": 3.47, "electron_polaron_binding_meV": 278, "electron_polaron_mass_m_e": 4.6, "hole_frohlich_coupling": null, "hole_polaron_binding_meV": null, "hole_polaron_mass_m_e": null, "mean_longitudinal_polar_phonon_meV": 76}, "ground_state": {"method": "r²SCAN", "program": "dft", "energy_above_hull_meV_per_atom": 0, "magnetic_order": "none"}, "notes_on_the_results": {"notes": ["ε∞ is 4.08 and ε₀ is 19.2, and 1/ε∞ − 1/ε₀, as a mean over directions, is 0.193. The longitudinal polar modes that screen most lie between 59 and 96 meV.", "Electrons, at Γ: the conductivity mass is 2.1, and α uses ⟨√m⟩² = 1.8. Summed over the polar modes, α is 3.47, and with a mean phonon of 76 meV the length √(ħ/2mω) is 5.3 Å. The polaron is bound by 278 meV, and its mass is 4.6. So heavy a carrier, with so short a length, may really be a small polaron, which this model doesn't describe. Another valley at the zone-boundary point k = (0.5, 0.5, −0.5), 0.08 eV further from the gap, is left out.", "Holes, at a point near k = (0.39, 0, −0.6): the conductivity mass is 12, and α uses ⟨√m⟩² = 8.4. Summed over the polar modes, α is 7.60, and with a mean phonon of 76 meV the length √(ħ/2mω) is 2.4 Å. The polaron is bound by 690 meV, and its mass is 380. With the band's anisotropy, the coupling adds to the polaron's mass, to first order, as α = 9.46 would in a round band. By direction and band, the masses run from about 2.3 to 16 or more, so one mass stands for them only roughly. The polaron's binding and mass are unsure, since so strongly coupled a carrier may well trap itself and hop, which a large polaron's model doesn't describe. Many carriers would lie further from the edge than the band was followed, so the conductivity mass and the polaron's mass are rough. None of these numbers for the holes counts as a value, since in r²SCAN another valley at a point near k = (0.05, 0.41, −0.15), or a flat stretch of the band, lies within 0.05 eV of their edge, and the model leaves that out.", "Each band within 0.12 eV of an edge is calculated out to 0.4 Å⁻¹ from it, and interpolated smoothly between the calculated directions. The conductivity mass is from the carriers' mean squared speed in those bands, by Boltzmann's weights. Their kT is set to two fifths of the phonons' energy, so that a parabolic band's current would be carried at that energy.", "For the coupling and the range of masses, a band is taken as a parabola in each direction, which understates α and the polaron's mass where it flattens further out. Where it doesn't reach the phonons' energy, the parabola is fitted where it comes nearest to that, and is rough. In the coupling, a split-off band counts by its Boltzmann factor at 300 K, or is left out if it's over 0.04 eV away and flat in some direction. A polaron's mass is the conductivity mass times the factor that Feynman's whole solution gives for the ellipsoid that best fits its band."]}, "run_times": {"this_property": ["r²SCAN DFPT Γ-point phonons, permittivity and Born charges with their ground state (20 atoms, 36 k-points, 144-point k-mesh for the field's response in a reduced basis): 6.9 min on 16 vCPUs (AMD EPYC).", "r²SCAN single point with band energies, 2 runs (20 atoms, 36 k-points): 8 s (bands at 105 k-points) and 13 s (bands at 196 k-points) on 16 vCPUs (AMD EPYC).", "r²SCAN single point with band energies, 10 runs (20 atoms, 36 k-points): from 10 s (bands at 5 k-points) to 38 s (bands at 15 k-points) on 4 vCPUs, summing to 2.8 min.", "Together these used 2.1 vCPU-hours."]}}